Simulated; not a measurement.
{"formula": "Fe9O10", "space_group": "P-1", "property": "lattice thermal conductivity", "of": {"temperature_K": 600}, "method": {"name": "the phonons' Boltzmann equation with three-phonon, four-phonon and isotope scattering but none by spins, and wave-like tunnelling between branches, on forces from r²SCAN+U", "program": "The DFT code, phono3py 4.13 and FourPhonon 1.3, with our own scripts for the force constants", "known_error": "Our test against measurement left out runs that failed such a check."}, "notes": ["The forces are those of the ferrimagnetic state that was calculated, at 0 K. Heat that the spins carry is left out, and so is their scattering of phonons. That scattering would lower the lattice's part, above all where the spins are disordered. In our test at 300 K, MnF₂, MnO and MnTe, and NiO and Fe₂O₃ with a U, came out at 0.7 to 1.4 times their measured conductivities, but Cr₂O₃ at 3.4 times.", "An element's sites are numbered in the order in which the structure lists them.", "Wavevectors q are in the reciprocal axes of the conventional cell.", "The remaining notes are on the crystal's structure and ground state.", "In our tests on oxides, the gap in r²SCAN with a U missed measured ones by 0.5 eV on average, and was about as often too wide as too narrow.", "r²SCAN+U can choose the wrong magnetic order, or give one to a crystal that really has none."], "caution": "Some of these results are doubtful; see the notes after them.", "structure": {"cell": {"a": 5.263, "b": 6.1, "c": 6.821, "alpha": 103.55, "beta": 97.33, "gamma": 107.57}, "sites": [["Fe", "1a", 0, 0, 0], ["Fe", "2i", 0.1928, 0.8909, 0.3869], ["Fe", "2i", 0.2004, 0.4022, 0.3845], ["Fe", "2i", 0.3705, 0.7906, 0.8011], ["Fe", "2i", 0.4134, 0.3057, 0.8039], ["O", "2i", 0.1101, 0.9481, 0.7036], ["O", "2i", 0.1197, 0.4406, 0.6797], ["O", "2i", 0.3197, 0.329, 0.1122], ["O", "2i", 0.3304, 0.8656, 0.0975], ["O", "2i", 0.4992, 0.2341, 0.4827]], "relaxed_in": "r²SCAN+U (U = 2.5 eV on Fe)", "starting_structure": "a calculated one from the Materials Project"}, "values": {"conductivity_W_per_m_K": null}, "ground_state": {"method": "r²SCAN+U", "program": "dft", "energy_above_hull_meV_per_atom": 42, "magnetic_order": "ferrimagnetic"}, "notes_on_the_results": {"notes": ["Those differ slightly, which adds to the error of any difference between the runs, and can by itself fail a check.", "The conductivity isn't settled, since the fitted force constants miss the cubic forces by 36.3%, where the limit is 25%. That is a failure of the fit, which in a magnet or a metal can come of the electrons changing their state as the atoms move.", "Its phonons' widths are on average 9.4% of their frequencies, where we trust this perturbation theory only up to 8%. The solution itself came to 2.24 W/(m K), as a mean over directions. That and the figures below may be far off, and count as no values. In our tests, crystals that were too anharmonic mostly came out at 0.4 to 0.9 times their measured conductivities, but CuI at 4 times. The force constants were fitted to the forces in 142 randomly displaced supercells, with Born charges found by perturbation theory with PBEsol+U, on the crystal as relaxed in that, with a U of 3.5 eV on Fe.", "By direction, the solution came to 2.17 W/(m K) along a, 2.35 along b and 2.09 along c, and its principal values are 1.99, 2.23 and 2.52. The lowest lies 38° from c.", "The heat capacity is 3.78 MJ/(m³ K). In displacements as large as classical thermal motion's, the cubic forces are 28% of the harmonic ones. The strongest bonds set that figure, which says little of a loosely held atom. Over all the modes, most of which carry little heat, the phonons' widths are on average 9.4% of their frequencies. Four-phonon collisions make 9% of the scattering of those that carry the heat.", "Half of the heat is carried by phonons below 71 cm⁻¹, and nine tenths below 223, in a spectrum that reaches 567. Half is carried by free paths of over 7.0 nm, in modes that hold 0.61% of the heat capacity. Half is carried by phonons that are faster than 3.2 km/s, and half by those that live longer than 2.1 ps. These medians follow whichever modes still carry the heat, so more scattering can raise them.", "By frequency, in steps of 50 cm⁻¹ from zero, the shares of the heat are 23, 46, 10, 7, 5, 3 and 2%, with 3% above 350. By branch, counted from the lowest at each wavevector, the first 6 carry 19, 29, 26, 2, 1 and 1%, and the other 51 together 22%.", "These are the 8 modes with the largest shares of the heat on this mesh of 343 wavevectors, each with its number of equivalent wavevectors, its frequency, speed and lifetime, and their joint share: branch 3 at q = (0, 1/7, −1/7), ×2, 64 cm⁻¹, 6.6 km/s, 5.4 ps, 3.8%; branch 3 at q = (0, 0, 1/7), ×2, 48 cm⁻¹, 6.5 km/s, 5.5 ps, 3.4%; branch 2 at q = (0, 1/7, 0), ×2, 30 cm⁻¹, 3.5 km/s, 15 ps, 3.0%; branch 3 at q = (1/7, 0, 0), ×2, 62 cm⁻¹, 6.2 km/s, 3.8 ps, 2.8%; branch 2 at q = (1/7, −1/7, 0), ×2, 37 cm⁻¹, 3.4 km/s, 12 ps, 2.6%; branch 3 at q = (0, 1/7, 0), ×2, 59 cm⁻¹, 6.7 km/s, 3.5 ps, 2.6%; branch 3 at q = (1/7, 0, −1/7), ×2, 70 cm⁻¹, 6.2 km/s, 3.6 ps, 2.4%; branch 2 at q = (0, 0, 1/7), ×2, 25 cm⁻¹, 3.4 km/s, 9.1 ps, 1.6%. The modes nearest Γ also stand for the longer waves that the mesh misses, so their shares, and those of the lowest frequencies, depend on the mesh.", "It would be 6% higher without four-phonon scattering, the same with one isotope of each element, and the same by relaxation times. Tunnelling between modes gives 44% of it, or 0.98 W/(m K), which is left out of the shares of the heat above. Our own correction for the longest sound waves, which phono3py's mesh samples poorly, gives 9% of the conductivity. In grains of 100 nm, whose walls scatter every phonon, it is 2.09 W/(m K), or 93% as much. That includes 0.98 W/(m K) of tunnelling, which was calculated again with the walls' scattering added to the modes' widths. Of the heat in those grains, tunnelling aside, half is carried below 79 cm⁻¹ and nine tenths below 237, and the lowest three branches carry 70%. With tunnelling, the conductivity within such a grain is 2.04 W/(m K) along a, 2.17 along b and 1.95 along c. Tunnelling isn't calculated again for the mean values without four-phonon scattering and with one isotope of each element, but is held at 0.98 W/(m K).", "By the fitted force constants, the lowest optical mode at Γ is 110 cm⁻¹, with 87% of its kinetic energy on Fe (35% on Fe1 and 25% on Fe2) and 13% on O; and the lowest mode of the waves that double the cell, at q = (0, 0, 1/2), is 71 cm⁻¹, moving the atoms mostly along b, with 80% of its kinetic energy on Fe (32% on Fe3 and 32% on Fe2) and 20% on O. A mode can be low because its atoms are heavy, so these shares needn't show which atom is held most loosely.", "At 600 K its phonons are strongly damped. Heat then also shifts their frequencies, which is left out, and can change the value by a third or more.", "A separate calculation of its harmonic spectrum, by frozen waves, found no imaginary mode at its own wavevectors.", "The remaining notes are on the crystal's structure and ground state.", "The lowest calculated mixture of competing phases rests on the fitted energy of Fe, with which that metal's compounds are usually off by 0.1 eV for each of its atoms, and seldom by over 0.3. Alloys and other metal-rich compounds of Fe are left out in r²SCAN+U, and one of them might lower the mixture."]}, "run_times": {"this_property": ["Drawing of randomly displaced supercells: 3 s on 4 vCPUs (Intel Xeon).", "r²SCAN+U single point, 143 runs (spin-polarised): from 47 s (57 atoms, 2×2×2 k-mesh) to 12 min (95 atoms, 12 k-points) on 16 vCPUs (AMD EPYC), summing to 7.9 h.", "r²SCAN+U single point, with its SCF unconverged, 3 runs (spin-polarised): from 10 min (76 atoms, 2×2×2 k-mesh) to 39 min (95 atoms, 12 k-points) on 16 vCPUs (AMD EPYC), summing to 85 min.", "r²SCAN+U single point, 3 runs (spin-polarised): from 31 min to 64 min (both of those: 95 atoms, 12 k-points) on 32 vCPUs, summing to 2.6 h.", "PBEsol+U single point, 4 runs (19 atoms, spin-polarised): from 17 s (36 k-points, light settings) to 45 s (60 k-points) on 4 vCPUs (AMD EPYC), summing to 2.0 min.", "PBEsol+U single point, 2 runs (19 atoms, spin-polarised): 34 s (210 k-points) and 43 s (256 k-points) on 16 vCPUs (AMD EPYC).", "PBEsol+U search for the lowest filling of the orbitals, 2 runs (19 atoms, 18 k-points, spin-polarised, light settings): 33 to 79 s each on 4 vCPUs (AMD EPYC).", "PBEsol+U relaxation, 2 runs (19 atoms, spin-polarised): 28 s (60 k-points, 7 steps) and 29 s (120 k-points, 2 steps) on 16 vCPUs (AMD EPYC).", "PBEsol+U single point with band energies, 2 runs (19 atoms, 210 k-points, spin-polarised): 27 s (bands at 39 k-points) and 50 s (bands at 366 k-points) on 16 vCPUs (AMD EPYC).", "PBEsol+U DFPT permittivity and Born charges with their ground state (19 atoms, 120 k-points, 144-point k-mesh for the field's response in a reduced basis, spin-polarised): 8.7 min on 16 vCPUs (AMD EPYC).", "phono3py and FourPhonon, phonon Boltzmann transport with three-phonon scattering and randomly sampled four-phonon processes, after a fit of force constants to given forces (19 atoms, 343 three-phonon q-points): 14 min on 16 vCPUs (AMD EPYC).", "Together these used 240 vCPU-hours."]}}